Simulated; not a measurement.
{"formula": "BiAl2Se4", "space_group": "P4/nnc", "property": "point defect", "of": {"defect": "I on Se's site"}, "method": {"name": "r²SCAN+rVV10 supercell at one k-point, searched from several starting structures in PBEsol, corrected for its size, and set against HSE06's band edges", "program": "VASP 6.6.1, with our DFT code for the band edges and the permittivity, and pydefect 0.10.1 for the correction", "known_error": "Twenty donors' levels were 0.15 eV from measured ones on average, but the seven deeper than 0.1 eV were 0.4 off and the worst 1.4; formation energies were 0.5 eV off for Schottky and Frenkel pairs, nearly all in halides, and a like calculation of neutral oxygen vacancies was 0.8 eV off."}, "notes": ["Charges from +1 to −1 were calculated, in a supercell of 56 atoms whose images lie 11.0 Å apart. There, at one mean-value k-point, away from Γ, VASP relaxed ten defect structures with PBEsol, and then, with r²SCAN+rVV10, the best at each charge that the defect held. A relaxation stops, often at its first step in the second functional, once it is predicted to gain under 4 meV more in the first or 8 meV in the second, and that gain is counted. One that runs out of steps may have up to 50 meV left. The size correction (after Kumagai and Oba) uses a static permittivity of 8.7 to 17.3 by axis.", "The remaining notes are on the crystal's structure and ground state.", "Without spin–orbit coupling, the gap in r²SCAN+rVV10 of a compound of Pb, Bi or Po can be far wider than the real one, as it is in PbTe and Bi₂Te₃.", "With spin–orbit coupling a gap in r²SCAN+rVV10 is usually too narrow, so it needn't be nearer the real one than the gap without."], "caution": "Some of these results are doubtful; see the notes after them.", "values": {"host_band_gap_eV": 3.02, "stable_charges": [1, 0, -1], "transition_levels": [{"charges": "+1/0", "above_valence_band_eV": 2.25, "below_conduction_band_eV": 0.77, "kind": "electron localised at the defect"}, {"charges": "0/-1", "above_valence_band_eV": null, "below_conduction_band_eV": null}], "formation_energy_with_fermi_level_at_valence_band_top_eV": {"+1": -0.5, "0": 1.75, "-1": 4.13}, "formation_energy_with_fermi_level_in_mid_gap_eV": 1.01, "growth_for_these_energies": {"favours_the_defect": "most", "chemical_potentials_from_elements_at_0_K_eV": {"I": -1.06, "Se": -1.0}, "in_equilibrium_with": ["elemental Bi", "I₂ gas at 1000 K and 1 bar", "solid Al₂Se₃ (structure by analogy)"]}, "unpaired_electrons": {"+1": 0, "0": 1, "-1": 0}, "capture_of_a_carrier": {"charge_before": 0, "captures": "hole", "zero_phonon_line_eV": 2.25, "relaxation_energy_eV": 0.71, "mean_phonon_energy_meV": 19, "huang_rhys_factor": 37.7, "classical_barrier_to_nonradiative_capture_eV": 0.83, "emission_peak_if_radiative_eV": 1.54, "emission_width_at_300_K_eV": 0.46}}, "structure": {"origin_choice": 2, "cell": {"a": 7.793, "c": 12.445}, "sites": [["Bi", "4e", 0.25, 0.25, 0.1235], ["Al", "4c", 0.25, 0.75, 0.75], ["Al", "4d", 0.25, 0.75, 0], ["Se", "16k", 0.0785, 0.5893, 0.1253]], "relaxed_in": "r²SCAN+rVV10", "starting_structure": "a calculated one from the Materials Project"}, "ground_state": {"method": "r²SCAN+rVV10", "program": "our DFT code", "energy_above_hull_meV_per_atom": 0, "magnetic_order": "none"}, "notes_on_the_results": {"notes": ["Aligned by the mean electrostatic potential, HSE06's valence-band top lies 0.23 eV below r²SCAN+rVV10's, and its conduction-band bottom 0.13 eV above r²SCAN+rVV10's, whose gap is 2.66 eV with the supercell's settings. These values leave out spin–orbit coupling, which narrows the ground state's gap by 0.87 eV. Unless it is said below, a deep level stays put while those edges move, so its depth changes by that edge's shift.", "At the level (+1/0) the electron is localised on a single Bi (one with 1 Bi, 1 I and 3 Se neighbours). Its energy is taken from the orbital that it fills, in the distorted cell with that orbital empty, since r²SCAN would spread it out, and moves with the conduction-band bottom from r²SCAN to HSE06. The level (0/−1) isn't settled, since if the localised electron comes out too deep, it comes out too near the conduction band. The crossing (+1/−1) doesn't depend on that, and lies 2.31 eV above the valence-band top.", "At a charge of +1, it has 2 Al at 2.69 Å, where Se had 2 Al at 2.40 Å. At a charge of −1, it has 2 Al at 2.65 to 3.16 Å, where Se had 2 Al at 2.40 Å, and lies 1.1 Å off the site, and one Bi atom has moved 0.9 Å towards the defect's site. At a charge of 0 the defect has the localised electron. 61% of its orbital is on one Bi, with 17% on one Se and 8% on one I nearby. The Bi's 3 bonds to Se, of 2.79 to 2.96 Å, lengthen by between 0.00 and 0.45 Å, its bond to Bi, of 3.16 Å, shortens by 0.10 Å, and its bond to I, of 3.35 Å, lengthens by 0.22 Å.", "At a charge of 0 the defect can capture a hole from the valence-band top, which frees 2.25 eV. The atoms then move, by 6.0 amu^½ Å in mass-weighted distance, and give 0.71 eV to phonons, so the emission peaks at 1.54 eV. Of that relaxation, 0.13 eV is the correction for the cell's size, mostly for the ions' polarisation beyond it. The motion and its forces are only those within the cell. By the forces that set off that motion, the phonons' mean energy is 19 meV, and so the Huang–Rhys factor is 38. That makes the band 0.27 eV wide at half its height in the cold, and 0.46 eV at 300 K. The two states' parabolas cross 0.83 eV up, which is the classical barrier to capture without light. Any error in HSE06's gap passes into these energies. Stiff modes rule the phonons' mean energy, so the Huang–Rhys factor is a lower bound. The hole is taken from its band's edge, though by this method it first traps itself in this crystal, by perhaps 0.26 eV, which would lower the zero-phonon line by as much. In our tests in GaN, this method's emission peaks were 0.15 to 0.9 eV too low.", "By this method an electron also traps itself in the perfect crystal, by 0.25 eV, so no more than the rest of its depth binds it to the defect.", "These numbers aren't settled, and are only for information. Counted from the valence-band top, the runs put the level (0/−1) at 2.38 eV.", "I₂ is taken as no richer than at 1000 K and 1 bar, and all else is at 0 K. With the Fermi level less than 0.50 eV above the valence-band top its energy is below zero, so it would form until it had pushed the Fermi level back.", "The charge 0 is stable by only 0.07 eV, which is within this method's error, so it may not be stable at all. Only the nearest neighbours are listed, so longer bonds may be left out. In such a compound of Bi, HSE06's gap may be too wide as well as too narrow, and the levels' depths err with it. The edges' error also passes into the formation energies of charged states, and of those with a shallow or localised carrier.", "The remaining notes are on the crystal's structure and ground state.", "The ground state's band edges weren't searched for again with spin–orbit coupling, so its gap with that may be too wide."]}, "run_times": {"this_property": ["Our DFT code, r²SCAN single point (28 atoms, 18 k-points): 23 s on 4 vCPUs (AMD EPYC).", "Our DFT code, r²SCAN single point (28 atoms, 75 k-points): 14 s on 16 vCPUs (AMD EPYC).", "Our DFT code, r²SCAN single point with band energies, 6 runs (28 atoms, 18 k-points): from 11 s (bands at 8 k-points) to 19 s (bands at 30 k-points) on 16 vCPUs (AMD EPYC), summing to 1.7 min.", "Our DFT code, r²SCAN single point with band energies (28 atoms, 32 k-points, bands at 4 k-points): 33 s on 4 vCPUs (AMD EPYC).", "Our DFT code, HSE06 single point with band energies (28 atoms, 18 k-points, bands at 5 k-points): 3.6 min on 32 vCPUs (AMD EPYC).", "Our DFT code, r²SCAN DFPT Γ-point phonons, permittivity and Born charges with their ground state (28 atoms, 36 k-points, further k-points of its own for the field's response): 2.7 min on 16 vCPUs (AMD EPYC).", "pydefect, finite-size charge corrections, 25 runs: 2 to 5 s each on 4 vCPUs, summing to 76 s.", "Its runs, timed or not, include those on the perfect crystal, and any on an element, but not those behind its hull of competing phases."]}}